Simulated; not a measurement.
{"formula": "MgAg6Ga", "space_group": "P4/mmm", "property": "relaxed structure and formation energy", "method": {"name": "r²SCAN", "program": "dft", "known_error": "On alloys and other crystals with few anions or none in our tests, it missed measured formation enthalpies by 0.05 eV per atom and volumes by 1.5% on average. Its competing phases and elements may have used any of our builds. Put on one zero, their energies agreed within 0.13 meV per atom in nine of ten, but about one magnetic run in fifty ended in another state."}, "notes": ["A learned potential took the relaxation's first steps, and DFT finished it. No distortion of lower symmetry was looked for, except any that an order of spins or orbitals brings, so the crystal may be unstable against one.", "The hull is built from a list of measured and predicted phases of these elements, in the same method. Most of those were relaxed by a learned potential and then loosely by DFT, which in a few left the potential's cell as it was.", "In our tests the cohesive energies of 22 transition metals missed by 0.4 eV per atom on average, and a compound carries its elements' errors in proportion.", "The states at the Fermi level are averaged over about 0.1 eV.", "A label such as Ag1 counts that element's sites, in the structure's order.", "The formation energy is relative to hcp Mg, fcc Ag and α-Ga.", "Our list of phases has no other structure of this formula, so none was compared."], "structure": {"cell": {"a": 5.797, "c": 4.085}, "sites": [["Mg", "1a", 0, 0, 0], ["Ag", "2f", 0, 0.5, 0], ["Ag", "4k", 0.2517, 0.2517, 0.5], ["Ga", "1c", 0.5, 0.5, 0]], "relaxed_in": "r²SCAN", "before_relaxation": {"source": "a calculated one from the Alexandria database", "space_group": "P4/mmm", "cell": {"a": 5.718, "c": 4.332}, "sites": [["Mg", "1a", 0, 0, 0], ["Ag", "2f", 0, 0.5, 0], ["Ag", "4k", 0.2505, 0.2505, 0.5], ["Ga", "1c", 0.5, 0.5, 0]]}}, "values": {"formation_energy_eV_per_atom": -0.051, "energy_above_hull_meV_per_atom": 21, "cohesive_energy_eV_per_atom": 2.77, "band_gap_eV": 0.0, "states_at_fermi_level_per_eV_per_atom": 0.26, "unenhanced_sommerfeld_coefficient_mJ_per_K2_per_mol_of_atoms": 0.62, "density_g_per_cm3": 8.96, "volume_Å3_per_atom": 17.16, "magnetic_order": "none", "dimensions_of_bonding": 3, "is_polar": false, "nearest_neighbours_Å": {"Ag–Ag": 2.88, "Ag–Ga": 2.88, "Mg–Ag": 2.9}, "neighbours": {"Mg": "12 Ag at 2.90 Å [cuboctahedron]", "Ag1": "8 Ag at 2.89 Å, 2 Mg at 2.90 Å and 2 Ga at 2.90 Å [cuboctahedron]", "Ag2": "8 Ag (2 at 2.88, 4 at 2.89 and 2 at 2.92 Å), 2 Ga at 2.88 Å and 2 Mg at 2.90 Å [cuboctahedron]", "Ga": "12 Ag (8 at 2.88 and 4 at 2.90 Å) [cuboctahedron]"}, "lowest_mixture_of_other_formulas": [{"formula": "Ag7Ga2", "space_group": "P-62m", "share_of_atoms": 0.503, "formation_energy_eV_per_atom": -0.014, "structure_is_by_analogy": true}, {"formula": "MgAg3", "space_group": "Cmcm", "share_of_atoms": 0.479, "formation_energy_eV_per_atom": -0.13, "structure_is_by_analogy": true}, {"formula": "Mg2Ga5", "space_group": "I4/mmm", "share_of_atoms": 0.019, "formation_energy_eV_per_atom": -0.137, "structure_is_from": "the Materials Project"}], "energy_above_that_mixture_meV_per_atom": 21}, "notes_on_the_results": {"notes": ["The relaxed crystal is itself among the listed phases, one from Alexandria.", "No lower state came from starting with parallel spins."]}, "run_times": {"relaxation_and_ground_state": ["The learned potential PET-MAD, first guess at the structure, which DFT may not use (8 atoms): 9 s on 4 vCPUs (Intel Xeon).", "r²SCAN single point, 5 runs (8 atoms): from 7 s (216 k-points, light settings) to 14 s (648 k-points) on 4 vCPUs (AMD EPYC), summing to 50 s.", "r²SCAN relaxation (8 atoms, 300 k-points, 7 steps): 18 s on 4 vCPUs (AMD EPYC).", "r²SCAN relaxation (8 atoms, 648 k-points, 8 steps): 13 s on 16 vCPUs (AMD EPYC).", "r²SCAN single point with band energies (8 atoms, 320 k-points, bands at 163 k-points): 19 s on 4 vCPUs (AMD EPYC).", "Together these used 9.9 vCPU-minutes."]}}